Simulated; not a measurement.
{"property": "capture of carriers at a defect's level", "host": "β-Si₃N₄", "formula": "Si3N4", "space_group": "P6_3/m", "defect": "a vacancy of Si next to an interstitial H", "symbol": "v_Si–H_i", "level": "(+1/0)", "method": "Every value is calculated by DFT, and not measured, in our plane-wave PAW DFT code. Each is under its method's name: the screened hybrid HSE06; DD-r²SCAN, which is r²SCAN with a share of 1/ε∞ = 0.248 of unscreened exact exchange; the middle-range hybrid HISS; or plain r²SCAN, whose gap is too narrow. The cell has 168 sites, on r²SCAN's lattice, with one mean-value k-point and smooth cutoffs centred on 480 eV (HSE06 and HISS) and 510 eV (DD-r²SCAN and r²SCAN). Each charge's start came from a search of many sites, shapes and spins in r²SCAN and HSE06, on an earlier build, or from further HSE06 relaxations that bettered it. HSE06 relaxed those starts. To find two states that a downhill path joins, one charge's structure is then given the other charge and relaxed. Each method relaxed both states at those spins, and followed each along the line through the minima, with closed shells kept unpolarised. Lower electronic states were searched for at both minima's structures, and not at the other points. The points take a looser SCF tolerance than the default, which moved a test's energy by under 0.2 meV. Where the carrier leaves its orbital on the defect, the difference of the two curves is extended as a straight line. Levels have Kumagai and Oba's correction (Phys. Rev. B 89, 195205), and count from that method's own band edges. The ions beyond the cell are added, as a second vibration that a point charge displaces, to the relaxation energies, Huang–Rhys factors, light, barriers and cross-sections. Cross-sections follow Alkauskas, Yan and Van de Walle (Phys. Rev. B 90, 075202), on each method's anharmonic curves. All take HSE06's electron–phonon coupling with the bands within 26 meV of the edge, uncorrected for the cell's charge, and a point charge's Sommerfeld factor at HSE06's harmonic mean mass. That analysis is by our own code. There is no spin–orbit coupling, dispersion term, vibrational entropy or narrowing of the gap by vibrations.", "lab_check": {"result": "This kind missed most of the marks that were set before it was compared with measurements. Only its levels passed. The figures are HSE06's, mostly for Si, Ge and GaN, and no gate oxide or silicon nitride was checked.", "levels": "Passed in HSE06 and DD-r²SCAN, and missed in the other two. 55 of 57 were found, and missed by 0.13 eV on average (10% of the gap), and by up to 0.67. DD-r²SCAN's missed by 0.13, HISS's by 0.18 and r²SCAN's by 0.28. Differences within a host missed by 0.14 eV, which is 90% of their mean size, though those over 0.2 eV had the right sign in 93% of pairs. The only three in oxides (Ga₂O₃ and ZnO) were all about 0.4 eV too shallow (34 to 71% of their depth). HSE06's gaps of GaN and AlN are 8% too narrow, and the other hybrids' 5 to 16% too wide. Oxides' gaps may be further off.", "relaxation_energies": "Missed. 20 were too large by 0.17 eV on average (53% of the measured mean), as an offset and not a factor, and the other hybrids' were larger still. In GaN about 0.07 eV of that comes from how the measured ones are defined. Changes within a host were good to 28%, and those over 0.1 eV had the right sign in 96% of pairs. Ten phonon energies were 37% too low, largely as they leave out the ions beyond the cell.", "light": "Missed. All 16 energies were too low, by 0.45 eV on average (17%; DD-r²SCAN's missed by 12% and HISS's by 11%) and by up to 1.3 in ZnO, though changes over 0.2 eV within a host all had the right sign. Ten widths in GaN were within 11% on average, but their order was unreliable.", "cross_sections": "Missed badly. 30 of 44 got a value. The 16 that release under three times their relaxation energy were off by a median factor of 10, and by up to 10⁵. The other 14 were off by a median factor of about 6,000, and by up to 10¹⁰ or more, nearly all too low, as were all 7 at attractive centres.", "barriers": "Missed. The cross-sections' own had a value for only 11, which missed by 0.02 eV on average, or as much as their size. Of the 16 classical barriers on the curves, 8 were under 0.1 eV, and the rest were 0.12 to 2.3 eV. So a high barrier or a small cross-section here doesn't show that the real capture is slow."}, "known_error": "A random sample, of 69 levels of 25 defects, was repeated in HSE06 in a cell about twice as large, at one k-point. In gaps over 2 eV the levels moved by 0.3% of the gap on average, the relaxation energies by 1.5% of their mean and the barriers by 5% of theirs. In narrower gaps those were 1.3%, 7% and 27%, the last mostly in a few cases. Cross-sections typically moved under twofold, but at worst by over 10⁵ (in Ge). By the later, fuller set of those repeats, about one in nine distances between the minima, and one in seven Huang–Rhys factors, moved by 10% or more. Searching 26 crossings in all coordinates changed their barriers by about 20% of their mean, and lowered 5 by over 0.1 eV. In a small cell, VASP's HSE06 repeated 172 sums of the two relaxation energies to 0.3% of their mean in the wider gaps, and to 0.5% in the narrower. In one more it ended in another electronic state, and was 55% higher. A barrier that rests on an extended curve is rough. Searching 61 defects again, with three times the random moves, found a lower state at 7 of their 183 stable charges (4%).", "definitions": "Q is the mass-weighted distance along the straight line from the higher charge's minimum (x = 0) to the lower's (x = 1). A charge's relaxation energy is its energy at the other's structure above its own minimum. Its phonon energy is from the cell's curvature along Q about that minimum, and its Huang–Rhys factor counts the phonons in its relaxation. A barrier on the curves is the least classical energy at which the two states meet, with the carrier at its band's edge. Tunnelling or a crossing off the line can make a real activation energy far lower, and a repulsive centre's field adds to it. Marcus's is (released − λ)²/4λ, for the mean relaxation energy λ, where the two are within twofold. A capture is inverted if it releases more than the final charge's relaxation energy. Light's energies are vertical ones, between the level and that band's edge. They're given where they lie in the gap and both charges keep the carrier on the defect, and don't show that it glows. A width is at half height, for a Gaussian. It takes one vibration along the line for all those in the cell, and so is narrower than they would give wherever soft and stiff ones both take part. A cross-section is for direct capture by many phonons alone, into one final structure, and is the coefficient over √(3kT/m), with the density-of-states mass. It leaves out capture through excited or hydrogen-like states, other vibrations, Auger capture and light, so a real one can be far larger. The carrier is taken to be in its band, though many oxides trap holes by themselves. A host's atom between the sites, with an empty site beside it, has sometimes just swung aside by about 1 Å, with its bonds whole. A small v is a vacancy.", "notes_with_values_in_HSE06_unless_they_name_another_method": ["Some of these results are doubtful; see the notes after them."], "band_gap_eV": {"HSE06": 5.77, "DD-r²SCAN": 6.95, "HISS": 6.62, "r²SCAN": 4.99}, "level_above_valence_band_eV": {"HSE06": 1.66, "DD-r²SCAN": 2.02, "HISS": 2.04, "r²SCAN": 0.99}, "distance_between_the_minima_u½Å": {"HSE06": 1.63, "DD-r²SCAN": 1.65, "HISS": 1.63, "r²SCAN": 1.6}, "longest_move_of_an_atom_Å": {"HSE06": 0.31, "DD-r²SCAN": 0.31, "HISS": 0.31, "r²SCAN": 0.32}, "part_of_each_relaxation_energy_from_ions_beyond_the_cell_eV": 0.21, "states": [{"charge": 1, "net_spin_μB": 0, "structure_in_HSE06": "One N lies between the sites, with 2 N at 1.29 to 1.32 Å. One H lies between the sites, with 1 N at 1.01 Å. A 4-fold site of Si is empty, 1.21 Å from the N and 1.38 Å from the H. A 3-fold site of N is empty, 2.88 Å from the N and 2.10 Å from the H. The two empty sites are 1.73 Å apart. Those two atoms are 2.24 Å apart.", "relaxation_energy_eV": {"HSE06": 1.42, "DD-r²SCAN": 1.52, "HISS": 1.56, "r²SCAN": 1.23}, "phonon_energy_meV": {"HSE06": 61, "DD-r²SCAN": 62, "HISS": 63, "r²SCAN": 60}, "Huang_Rhys_factor": {"HSE06": 22.0, "DD-r²SCAN": 23.0, "HISS": 23.0, "r²SCAN": 19.0}}, {"charge": 0, "net_spin_μB": 1, "structure_in_HSE06": "One N lies between the sites, with 2 N at 1.41 to 1.43 Å. One H lies between the sites, with 1 N at 1.01 Å. A 4-fold site of Si is empty, 1.51 Å from the N and 1.11 Å from the H. A 3-fold site of N is empty, 3.17 Å from the N and 2.07 Å from the H. The two empty sites are 1.73 Å apart. Those two atoms are 2.20 Å apart.", "relaxation_energy_eV": {"HSE06": 1.29, "DD-r²SCAN": 1.38, "HISS": 1.39, "r²SCAN": 1.23}, "phonon_energy_meV": {"HSE06": 66, "DD-r²SCAN": 67, "HISS": 69, "r²SCAN": 64}, "Huang_Rhys_factor": {"HSE06": 18.0, "DD-r²SCAN": 19.0, "HISS": 19.0, "r²SCAN": 18.0}}], "electron_capture": {"reaction": "v_Si–H_i(+1) + e⁻ → v_Si–H_i(0)", "centre": "attractive", "energy_released_eV": {"HSE06": 4.1, "DD-r²SCAN": 4.93, "HISS": 4.58, "r²SCAN": 4.0}, "barrier_on_the_curves_eV": {"HSE06": "not found, as the level stops moving", "DD-r²SCAN": "not found, as the level stops moving", "HISS": "not found, as the level stops moving", "r²SCAN": "not found, as the level stops moving"}, "Marcus's_barrier_eV": {"HSE06": 1.39, "DD-r²SCAN": 2.08, "HISS": 1.64, "r²SCAN": 1.56}, "emitted_light_eV": {"HSE06": 2.81, "DD-r²SCAN": 3.54, "HISS": 3.19, "r²SCAN": 2.77}, "its_width_at_0_K_eV": {"HSE06": 0.62, "DD-r²SCAN": 0.64, "HISS": 0.64, "r²SCAN": 0.61}, "absorbed_light_that_frees_the_carrier_eV": {"HSE06": 5.52, "DD-r²SCAN": 6.45, "HISS": 6.15}, "no_cross_section": "The curves give none."}, "hole_capture": {"reaction": "v_Si–H_i(0) + h⁺ → v_Si–H_i(+1)", "centre": "neutral", "energy_released_eV": {"HSE06": 1.66, "DD-r²SCAN": 2.02, "HISS": 2.04, "r²SCAN": 0.99}, "barrier_on_the_curves_eV": {"HSE06": 0.01, "DD-r²SCAN": 0.05, "HISS": 0.04, "r²SCAN": 0.02}, "Marcus's_barrier_eV": {"HSE06": 0.02, "DD-r²SCAN": 0.06, "HISS": 0.05, "r²SCAN": 0.01}, "emitted_light_eV": {"HSE06": 0.25, "DD-r²SCAN": 0.5, "HISS": 0.48}, "absorbed_light_that_frees_the_carrier_eV": {"HSE06": 2.96, "DD-r²SCAN": 3.41, "HISS": 3.43, "r²SCAN": 2.22}, "direct_multiphonon_cross_section_at_300_K_cm²": {"HSE06": 5.2e-16, "DD-r²SCAN": 2.6e-16, "HISS": 2.8e-16, "r²SCAN": 4.4e-16}, "its_range_among_the_hybrids_in_decades": 0.3, "in_HSE06": {"coupling_eV_per_u½Å": 0.012, "coupling_taken_at": "v_Si–H_i(+1)", "Sommerfeld_factor_at_300_K": 1.0, "coefficient_at_300_K_cm³_per_s": 6e-09, "cross_section_cm²": {"150 K": 7.3e-16, "450 K": 4.2e-16}, "its_activation_energy_near_300_K_eV": -0.01}}, "agreement_between_methods": {"the_level_lies": {"in the gap's lower half": "HSE06, DD-r²SCAN, HISS and r²SCAN"}, "the_electron's_capture_is": {"inverted": "HSE06, DD-r²SCAN, HISS and r²SCAN"}, "the_hole's_capture_is": {"inverted": "HSE06, DD-r²SCAN and HISS", "not inverted": "r²SCAN"}, "range_of_λ_among_the_hybrids_as_percent_of_its_mean": 9}, "atoms_in_HSE06": {"orbital_that_takes_the_carrier": "By Löwdin's projections at x = 0.5 and one k-point, which can make like atoms differ, it has 50% on N1 (mostly p), 21% on N3 (mostly p) and 12% on N4 (mostly p), and 1% on the half of the atoms that is furthest from the defect.", "bonds_and_near_distances_that_change_most_Å_from_+1_to_0": ["N3–N1 1.293 → 1.410", "N4–N1 1.321 → 1.434", "N4–N3 2.303 → 2.404", "N3–N2 3.151 → 3.053", "N3–Si4 1.889 → 1.798", "N4–Si6 1.904 → 1.813", "N4–N2 3.111 → 3.038", "N3–Si5 1.841 → 1.775", "Si3–N4 1.787 → 1.747"], "columns": "atom | place at x = 0, in Å from the defect's middle | move to x = 1, in Å | moments at x = 0 and 1, in μB | Bader charges likewise", "nearest_atoms": ["H1 | -0.83 0.05 -0.80 | 0.21 -0.18 0.14 | 0.00 0.00 | 0.39 0.41", "N1 | 0.32 -1.35 0.51 | 0.08 -0.28 0.09 | 0.00 0.59 | 0.04 -0.11", "N2 | -0.86 -0.64 -1.53 | 0.04 -0.03 0.05 | 0.00 0.01 | -1.98 -2.00", "N3 | -0.37 -1.02 1.56 | -0.06 0.06 -0.03 | 0.00 0.15 | -1.20 -1.52", "N4 | 1.59 -1.03 0.34 | 0.04 0.07 -0.05 | 0.00 0.08 | -1.30 -1.56", "Si1 | -0.82 2.54 0.13 | 0.00 -0.01 0.00 | 0.00 0.00 | 2.37 2.36", "Si2 | 1.76 2.21 0.15 | 0.00 -0.02 0.00 | 0.00 0.00 | 2.38 2.38", "N5 | -2.27 1.48 0.13 | -0.01 0.02 0.00 | 0.00 0.00 | -2.36 -2.36", "Si3 | 2.66 -1.38 1.73 | -0.03 0.00 -0.07 | 0.00 0.03 | 3.19 3.19", "Si4 | -2.08 -1.82 1.55 | 0.05 0.03 0.01 | 0.00 0.02 | 3.16 3.17", "Si5 | 0.26 -0.22 3.09 | -0.04 -0.02 -0.08 | 0.00 0.03 | 3.17 3.17", "Si6 | 2.48 -1.39 -1.30 | -0.01 0.02 0.04 | 0.00 0.02 | 3.16 3.16"]}, "curves_in_HSE06": {"columns": "x | Q in u½Å | the cell's energy in eV above its own minimum, of v_Si–H_i(+1) | of v_Si–H_i(0). Brackets mark a point that the curve leaves out, as one charge's electrons are changing their state there or before it, and a dash one that wasn't obtained.", "points": ["-1.50 | -2.44 | 2.623 | (4.409)", "-1.11 | -1.81 | 1.412 | 3.343", "-0.73 | -1.18 | 0.597 | 2.489", "-0.34 | -0.56 | 0.134 | 1.727", "0.00 | 0.00 | 0.000 | 1.085", "0.25 | 0.41 | 0.074 | 0.661", "0.50 | 0.81 | 0.301 | 0.314", "0.75 | 1.22 | 0.683 | 0.083", "1.00 | 1.63 | 1.212 | 0.000", "1.33 | 2.16 | 2.080 | 0.154", "1.65 | 2.68 | 3.015 | 0.603", "1.98 | 3.22 | (4.045) | 1.390", "2.35 | 3.83 | – | 2.576"]}, "host_crystal": {"primitive_cell_Å": ["0.0000 0.0000 -2.9061", "3.8027 -6.5865 0.0000", "-7.6055 0.0000 0.0000"], "supercell_matrix": [[0, 2, 1], [0, 1, -1], [-4, -1, 0]], "nearest_image_Å": 13.2, "means_over_directions_in_r²SCAN": {"optical_permittivity": 4.02, "static_permittivity": 7.75, "mean_longitudinal_optical_phonon_meV": 130}, "masses_of_one_band_and_valley_in_HSE06": {"electron": {"density_of_states": 0.71, "harmonic_mean": 0.47}, "hole": {"density_of_states": 1.0, "harmonic_mean": 0.96}}}, "notes_on_the_results": {"notes_with_values_in_HSE06_unless_they_name_another_method": ["The search for starts, in HSE06 or r²SCAN, met a state well under its own lowest v_Si–H_i(+1), at this charge or another, in which the host had rearranged further or another defect had formed. That state wasn't taken as a start.", "In r²SCAN the search's lowest v_Si–H_i(+1) had a net spin of 2 μB, but that method's values here are at HSE06's spin.", "This v_Si–H_i(0) lies 1.35 eV above the lowest that was found at that charge, and so is metastable. The level between the two charges' lowest states is at 0.32 eV from the valence band's edge.", "In HSE06, DD-r²SCAN, HISS and r²SCAN the level stops moving along the line before it reaches the conduction band. An excited state, which an extended curve may follow, or other motions could still take it there, so this doesn't show that electrons are captured slowly."]}, "run_times": ["HSE06 relaxation and search for lower electronic states in our DFT code, 4 runs (168 atoms): 19 to 29 s each on one H100.", "HSE06 in our DFT code: both charges' relaxations, the points of both curves, and the searches for lower electronic states (168 atoms): 126 s on one H100.", "HSE06 relaxation of the perfect supercell, and band edges in the primitive cell, in our DFT code (168 atoms): 27 s on one H200.", "HSE06 electron–phonon couplings with the band edges in our DFT code (168 atoms): 104 s on one H100.", "DD-r²SCAN in our DFT code: both charges' relaxations, the points of both curves, and the searches for lower electronic states (168 atoms): 162 s on one H100.", "DD-r²SCAN relaxation of the perfect supercell, and band edges in the primitive cell, in our DFT code (168 atoms): 17 s on one H200.", "HISS in our DFT code: both charges' relaxations, the points of both curves, and the searches for lower electronic states (168 atoms): 181 s on one H100.", "HISS relaxation of the perfect supercell, and band edges in the primitive cell, in our DFT code (168 atoms): 37 s on one H200.", "r²SCAN in our DFT code: both charges' relaxations, the points of both curves, and the searches for lower electronic states (168 atoms): 653 s on 32 vCPUs (AMD EPYC 9755).", "r²SCAN relaxation of the perfect supercell, and band edges in the primitive cell, in our DFT code (168 atoms): 12 s on 32 vCPUs (AMD EPYC)."]}